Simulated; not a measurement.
{"formula": "CeRhGe", "space_group": "Pnma", "property": "magnetic ground state among collinear orders", "method": {"name": "r²SCAN", "program": "dft", "known_error": "On compounds of Ce, Yb and the actinides in our tests, it told rightly whether a magnet has a net moment or is an antiferromagnet in 29 of 41, and gave moments to 30 of 43 that have no magnetic order."}, "notes": ["The moments are spins alone, and a site's is that within a sphere whose radius is about 0.4 of its atom's shortest bond.", "A real form can lie above another if it is made at high pressure or temperature. DFT can also misrank two forms, as r²SCAN puts rutile above anatase, and hcp Co above bcc.", "r²SCAN leaves the 4f electron of trivalent Ce at the Fermi level, which can make an insulator a metal. A partly filled 4f shell has several states in r²SCAN, and a calculation can end in one that is up to 0.1 eV per atom above the lowest.", "r²SCAN can give a metal moments that are too large, or that the real one lacks, and can choose the wrong order.", "The moment on Ce is the spin alone, without the orbital moment, which opposes the spin and is usually larger."], "caution": "Some of these results are doubtful; see the notes after them.", "values": {"magnetic_order": "antiferromagnetic", "kind_of_order_is_decided_in_this_method": false, "net_moment_μB_per_formula_unit": 0.0, "site_moments_μB": {"Ce": [0.79, -0.79]}, "list_of_orders": [{"order": "the ground state's order (spins opposed in all of the Ce–Ce pairs at 3.33 Å, all at 3.88 Å and half at 7.06 Å)", "energy_meV_per_magnetic_atom": -7.3}, {"order": "spins opposed in half of the Ce–Ce pairs at 3.33 Å, all at 3.88 Å and half at 7.06 Å", "energy_meV_per_magnetic_atom": -6.8}, {"order": "spins opposed in none of the Ce–Ce pairs at 3.33 Å, all at 3.88 Å and half at 7.06 Å", "energy_meV_per_magnetic_atom": -6.3}, {"order": "spins opposed in none of the Ce–Ce pairs at 3.33 Å, half at 3.88 Å and 3/4 at 7.06 Å", "energy_meV_per_magnetic_atom": -5.6}, {"order": "parallel spins", "energy_meV_per_magnetic_atom": 0}]}, "structure": {"cell": {"a": 7.481, "b": 4.453, "c": 7.023}, "sites": [["Ce", "4c", 0.0147, 0.25, 0.1724], ["Rh", "4c", 0.3657, 0.25, 0.9318], ["Ge", "4c", 0.1982, 0.25, 0.6122]], "relaxed_in": "r²SCAN", "starting_structure": "a measured one from the Crystallography Open Database"}, "measured": ["The measured magnetic order is antiferromagnetic, at 2 K, by neutron diffraction, on a powder (Hartwig, Experimental report 5-31-2439, 2016).", "A real order can be non-collinear, or repeat over a longer distance than any of the few arrangements that are calculated."], "ground_state": {"method": "r²SCAN", "program": "dft", "energy_above_hull_meV_per_atom": 25}, "notes_on_the_results": {"notes": ["A second start reached a lower form with another magnetic state, so the kind of order isn't decided.", "By their coarse meshes of k-points, the list's energies can be several meV off.", "Started from a learned potential's guess instead, DFT relaxes the crystal into another form, with space group Pnma and 19.77 Å³ per atom, which is 3 meV per atom lower. That form is ferromagnetic, with moments of up to 0.75 μB within atomic spheres.", "The crystal lies 25 meV per atom above another structure of this formula, one from Alexandria in space group Pmmn.", "Spins are opposed in all of the Ce–Ce pairs at 3.30 Å and in all at 3.90 Å. The spins form alternating (110) layers, 1.9 Å apart.", "This is the lowest state found from 14 collinear starts. The list's distances and energies, per Ce, are from rougher runs with fewer k-points, on the structure relaxed from parallel spins. With the two compared states relaxed and with the full k-points, this state lies 8.8 meV per Ce below parallel spins. The list leaves out further states, from −4.1 up."]}}